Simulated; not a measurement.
{"formula": "La6Ni2Rh", "space_group": "P2_1/c", "property": "orbital make-up of the electronic states", "method": {"name": "r²SCAN, with Löwdin's projections of the states", "program": "our DFT code", "known_error": "In our tests on 61 crystals, our DFT code and VASP agreed within 0.05 eV on a centre and 1 point on a share nine times in ten, but another choice of orbitals often changes a share by 10 to 60% of itself, and typically moves a centre by 0.1 eV, or by 0.3 for an early metal's d and 0.7 for a metal's p."}, "notes": ["Our DFT code projects the states on free atoms' orbitals, made orthogonal by Löwdin's method, and our own script averages over energy, so counts and shares are approximate.", "A shell's centre is the mean energy of the middle 80% of its filled states, over all its element's atoms, and its marks are the means around their 10% and 90% points. Its count includes its share of the bonds, so a formally empty shell has one too.", "Energies are from the Fermi level, and states are counted down to −12 eV, or −17 for La 5d. A shell may have gaps between its marks, so its centre is a mean and needn't be a level. Weight in a distant band can pull a mark far out, and the centre too.", "Densities of states are of both spins, and are converged to about 5%, except beside narrow peaks and in dips. Those at the Fermi level are averaged over about 0.1 eV, so beside a steep edge they take in its tail.", "The rest of the states lies in shells that aren't named, such as most elements' outer s, or in no orbital, as between the atoms. Most metals' empty p shells aren't projected on, so their neighbours' counts and shares take in part of that weight.", "The d shell of La is wide enough to take in part of the neighbours' states, so its weight in the filled states and at the Fermi level can be too high.", "The f shell of La is empty in the free atom, so its count is mixed in from other states, and its weight in the filled states and at the Fermi level depends much on the projection."], "values": {"filled_shells": {"La 5d": {"electrons_per_atom": 2.2, "centre_eV": -1.56, "lower_mark_eV": -3.2, "upper_mark_eV": -0.2}, "La 4f": {"electrons_per_atom": 0.2, "centre_eV": -1.6, "lower_mark_eV": -3.1, "upper_mark_eV": -0.2}, "Ni 3d": {"electrons_per_atom": 8.8, "centre_eV": -1.99, "lower_mark_eV": -2.3, "upper_mark_eV": -1.6}, "Rh 4d": {"electrons_per_atom": 8.3, "centre_eV": -3.03, "lower_mark_eV": -3.3, "upper_mark_eV": -2.3}}, "states_at_the_fermi_level_per_eV_per_atom": 0.9, "mean_states_per_eV_per_atom_in_ranges_from_the_fermi_level": {"−1.5 to 0 eV": 0.8, "−0.3 to 0 eV": 1.01, "0 to 0.3 eV": 1.02, "0 to 1.5 eV": 1.4}, "shares_at_the_fermi_level_percent": {"La 5d": 71, "La 4f": 7, "Ni 3d": 5, "Rh 4d": 2, "the rest": 15}, "states_at_the_fermi_level_per_eV_per_atom_of_its_element": {"La 5d": 0.95, "La 4f": 0.09, "Ni 3d": 0.22, "Rh 4d": 0.18}}, "structure": {"cell": {"a": 6.853, "b": 7.308, "c": 12.32, "beta": 119.69}, "sites": [["La", "4e", 0.0827, 0.0694, 0.2502], ["La", "4e", 0.2701, 0.6774, 0.0881], ["La", "4e", 0.4013, 0.1824, 0.0742], ["Ni", "4e", 0.3303, 0.1067, 0.7829], ["Rh", "2a", 0, 0, 0]], "relaxed_in": "r²SCAN", "starting_structure": "a calculated one from the Alexandria database"}, "ground_state": {"method": "r²SCAN", "program": "our DFT code", "energy_above_hull_meV_per_atom": 51, "magnetic_order": "none"}, "notes_on_the_results": {"notes": ["Within 1.5 eV of the Fermi level the density of states, per eV and atom and averaged over about 0.1 eV, is highest (1.81) at the upper end of that range. Within 1.5 eV of the Fermi level it is lowest (0.33) at the lower end of that range."]}, "run_times": {"this_property": ["Our DFT code, r²SCAN single point with density of states (18 atoms, 100 k-points, 540-point k-mesh for the density of states): 3.7 min on 16 vCPUs (Intel Xeon)."]}}